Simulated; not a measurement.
{"formula": "Ba2Au5Ge", "space_group": "Imm2", "property": "relaxed structure and formation energy", "method": {"name": "r²SCAN", "program": "dft", "known_error": "On alloys and other crystals with few anions or none in our tests, it missed measured formation enthalpies by 0.05 eV per atom and volumes by 1.5% on average. Its competing phases and elements may have used any of our builds. Put on one zero, their energies agreed within 0.13 meV per atom in nine of ten, but about one magnetic run in fifty ended in another state."}, "notes": ["The values with spin–orbit coupling rest on a further run, with no atom moved. All the others leave it out.", "The hull is built from a list of measured and predicted phases of these elements, in the same method. Most of those were relaxed by a learned potential and then loosely by DFT, which in a few left the potential's cell as it was.", "In our tests the cohesive energies of 22 transition metals missed by 0.4 eV per atom on average, and a compound carries its elements' errors in proportion.", "The states at the Fermi level are averaged over about 0.1 eV.", "A label such as Ba1 counts that element's sites, in the structure's order.", "The formation energy is relative to bcc Ba, fcc Au and diamond Ge.", "Our list of phases has no other structure of this formula, so none was compared."], "structure": {"cell": {"a": 6.565, "b": 6.945, "c": 9.641}, "sites": [["Ba", "2a", 0, 0, 0], ["Ba", "2a", 0, 0, 0.4402], ["Au", "2b", 0, 0.5, 0.5898], ["Au", "8e", 0.2203, 0.216, 0.7208], ["Ge", "2b", 0, 0.5, 0.3229]], "relaxed_in": "r²SCAN", "before_relaxation": {"source": "a calculated one from the Alexandria database", "space_group": "Imm2", "cell": {"a": 6.61, "b": 7.059, "c": 9.761}, "sites": [["Ba", "2a", 0, 0, 0], ["Ba", "2a", 0, 0, 0.443], ["Au", "2b", 0, 0.5, 0.5938], ["Au", "8e", 0.223, 0.2162, 0.7219], ["Ge", "2b", 0, 0.5, 0.327]]}}, "values": {"formation_energy_eV_per_atom": -0.59, "energy_above_hull_meV_per_atom": 80, "cohesive_energy_eV_per_atom": 3.72, "band_gap_eV": 0.0, "states_at_fermi_level_per_eV_per_atom": 0.34, "unenhanced_sommerfeld_coefficient_mJ_per_K2_per_mol_of_atoms": 0.79, "density_g_per_cm3": 10.06, "volume_Å3_per_atom": 27.47, "magnetic_order": "none", "formation_energy_with_spin_orbit_eV_per_atom": -0.585, "band_gap_with_spin_orbit_eV": 0.0, "states_at_fermi_level_with_spin_orbit_per_eV_per_atom": 0.33, "dimensions_of_bonding": 3, "is_polar": true, "nearest_neighbours_Å": {"Au–Ge": 2.57, "Ba–Au": 3.39}, "neighbours": {"Ba1": "10 Au (2 at 3.39, 4 at 3.40 and 4 at 3.43 Å)", "Ba2": "10 Au (4 at 3.41, 4 at 3.43 and 2 at 3.76 Å) and 2 Ge at 3.65 Å", "Au1": "1 Ge at 2.57 Å, 4 Au at 2.75 Å and 4 Ba (2 at 3.39 and 2 at 3.76 Å)", "Au2": "1 Ge at 2.57 Å, 3 Au (1 at 2.75, 1 at 2.89 and 1 at 3.00 Å) and 4 Ba (1 at 3.40, 1 at 3.41 and 2 at 3.43 Å)", "Ge": "5 Au at 2.57 Å and 4 Ba (2 at 3.65 and 2 at 3.70 Å)"}, "lowest_mixture_of_other_formulas": [{"formula": "BaAu3Ge", "space_group": "P4/nmm", "share_of_atoms": 0.625, "formation_energy_eV_per_atom": -0.582, "structure_is_by_analogy": true}, {"formula": "BaAu2", "space_group": "P6/mmm", "share_of_atoms": 0.375, "formation_energy_eV_per_atom": -0.816, "structure_is_from": "the Materials Project"}], "energy_above_that_mixture_meV_per_atom": 80}, "notes_on_the_results": {"notes": ["DFT reaches this structure both by itself and after a learned potential has taken the relaxation's first steps. No distortion of lower symmetry was looked for, except any that an order of spins or orbitals brings, so the crystal may be unstable against one.", "No lower state came from starting with parallel spins."]}, "run_times": {"relaxation_and_ground_state": ["The learned potential PET-MAD, first guess at the structure, which DFT may not use (8 atoms): 15 s on 4 vCPUs (AMD EPYC).", "r²SCAN single point, 6 runs (8 atoms): from 12 s (48 k-points, spin-polarised) to 53 s (432 k-points) on 4 vCPUs (Intel Xeon), summing to 2.7 min.", "r²SCAN relaxation (8 atoms, 200 k-points, 6 steps): 15 s on 16 vCPUs (AMD EPYC).", "r²SCAN relaxation (8 atoms, 72 k-points, 4 steps): 19 s on 4 vCPUs (Intel Xeon).", "r²SCAN single point with band energies (8 atoms, 192 k-points, bands at 176 k-points): 38 s on 16 vCPUs (Intel Xeon).", "r²SCAN single point with density of states (8 atoms, 108 k-points, 864-point k-mesh for the density of states): 13 s on 16 vCPUs (AMD EPYC).", "r²SCAN+SOC single point with density of states (8 atoms, 108 k-points, 864-point k-mesh for the density of states): 47 s on 16 vCPUs (Intel Xeon).", "Together these used 43 vCPU-minutes."]}}